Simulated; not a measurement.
{"formula": "Zn3Se2S", "space_group": "Cc", "property": "point defect", "of": {"defect": "Se on S's site"}, "method": {"name": "r²SCAN supercell at one k-point, searched from several starting structures in PBEsol, corrected for its size, and set against HSE06's band edges", "program": "VASP 6.6.1, with our DFT code for the band edges and the permittivity, and pydefect 0.10.1 for the correction"}, "notes": ["An electron that might trap itself beside it wasn't sought. Only the nearest neighbours are listed, so longer bonds may be left out. HSE06 often makes so wide a gap too narrow, by a few tenths of an eV or, in the widest, by over 2 eV, so levels may lie further from one edge or both than is given, and one just inside the true gap may be missed. The edges' error also passes into the formation energies of charged states, and of those with a shallow or localised carrier.", "The remaining notes are on the crystal's structure and ground state.", "The gap in r²SCAN is typically 20 to 30% too narrow, by our tests."], "structure": {"cell": {"a": 6.825, "b": 11.823, "c": 6.822, "beta": 109.44}, "sites": [["Zn", "4a", 0, 0.0775, 0], ["Zn", "4a", 0.0034, 0.2432, 0.513], ["Zn", "4a", 0.0186, 0.4165, 0.0135], ["Se", "4a", 0.3817, 0.084, 0.1335], ["Se", "4a", 0.3826, 0.2521, 0.6334], ["S", "4a", 0.3823, 0.4187, 0.1342]], "relaxed_in": "r²SCAN", "starting_structure": "a calculated one from the Alexandria database"}, "values": {"host_band_gap_eV": 2.67, "stable_charges": [0], "transition_levels": [], "formation_energy_with_fermi_level_at_valence_band_top_eV": {"0": -0.03}, "formation_energy_with_fermi_level_in_mid_gap_eV": -0.03, "growth_for_these_energies": {"favours_the_defect": "most", "chemical_potentials_from_elements_at_0_K_eV": {"Se": 0.0, "S": -0.26}, "in_equilibrium_with": ["the phases into which the crystal would decompose, in its place", "solid ZnS from the Materials Project", "solid ZnSe from the Materials Project"]}}, "ground_state": {"method": "r²SCAN", "program": "our DFT code", "energy_above_hull_meV_per_atom": 5, "magnetic_order": "none"}, "notes_on_the_results": {"notes": ["Charges from +2 to −2 were calculated, in a supercell of 48 atoms whose images lie 10.4 Å apart. There, at one mean-value k-point, away from Γ, VASP relaxed 15 defect structures with PBEsol, and then, with r²SCAN, the best at each charge that the defect held. A relaxation stops, often at its first step in the second functional, once it is predicted to gain under 4 meV more in the first or 8 meV in the second, and that gain is counted. One that runs out of steps may have up to 50 meV left. The size correction (after Kumagai and Oba) uses a static permittivity of 9.2.", "Aligned by the mean electrostatic potential, HSE06's valence-band top lies 0.36 eV below r²SCAN's, and its conduction-band bottom 0.21 eV above r²SCAN's, whose gap is 2.10 eV with the supercell's settings. Unless it is said below, a deep level stays put while those edges move, so its depth changes by that edge's shift.", "The defect is neutral at every Fermi level, with no level in the gap.", "At a charge of 0, it has 4 Zn at 2.44 Å, where S had 4 Zn at 2.35 Å.", "These energies put the crystal 5 meV per atom above its competing phases of other formulas, which is within the functional's error, so it is taken as level with them, which narrows the chemical potentials' range or fixes them.", "When neutral it costs about nothing, so it mixes freely with the host."], "on_the_method": {"known_error": "This sort of defect wasn't checked systematically, but donors' levels deeper than 0.1 eV were 0.4 eV from measured ones on average, and anion vacancies' 0.6 eV; formation energies were 0.5 eV off for Schottky and Frenkel pairs, nearly all in halides, and a like calculation of neutral oxygen vacancies was 0.8 eV off."}}, "run_times": {"this_property": ["Our DFT code, r²SCAN single point (12 atoms, 36 k-points): 8 s on 4 vCPUs (AMD EPYC 9R45).", "Our DFT code, HSE06 single point with band energies (12 atoms, 36 k-points, bands at 1 k-point): 87 s on 16 vCPUs (AMD EPYC).", "Our DFT code, r²SCAN single point with band energies (12 atoms, 80 k-points, bands at 4 k-points): 19 s on 4 vCPUs (Intel Xeon).", "Our DFT code, r²SCAN DFPT Γ-point phonons, permittivity and Born charges with their ground state (12 atoms, 4×4×4 k-mesh, 6×6×6 k-mesh for the density and further k-points of its own for the field's response): 2.6 min on 16 vCPUs (AMD EPYC).", "pydefect, finite-size charge corrections, 12 runs: 2 s each on 4 vCPUs (AMD EPYC), summing to 24 s.", "Its runs, timed or not, include those on the perfect crystal, and any on an element, but not those behind its hull of competing phases."]}}